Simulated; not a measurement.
{"formula": "CsBr", "space_group": "Pm-3m", "property": "relaxed structure and ground state", "method": {"name": "optB88-vdW", "program": "VASP 6.6.1", "in_general": "The crystal is relaxed with density functional theory in VASP, a plane-wave PAW code, using optB88-vdW, a nonlocal van der Waals functional, with spin. DFT starts from a learned potential's guess (PET-MAD or PET-OMat) where that lies near the starting structure, and from the starting structure too where the guess goes far. A few collinear magnetic orders are tried wherever a moment survives, and the relaxation keeps the starting symmetry unless such an order lowers it. All this is at 0 K, for perfectly ordered crystals, without zero-point energy, spin–orbit coupling or a Hubbard U. VASP gives the energies, forces and stresses, and our own optimiser moves the atoms and the cell, with the stress corrected for the finite cutoff."}, "values": {"volume_Å3_per_atom": 39.18, "density_g_per_cm3": 4.51, "formation_energy_eV_per_atom": -1.929, "band_gap_eV": 4.48, "least_direct_gap_eV": 4.48, "magnetic_order": "none"}, "structure": {"cell": {"a": 4.279}, "sites": [["Cs", "1a", 0, 0, 0], ["Br", "1b", 0.5, 0.5, 0.5]], "relaxed_in": "optB88-vdW", "starting_structure": "a measured one from the Crystallography Open Database", "before_relaxation": {"space_group": "Pm-3m", "cell": {"a": 4.286}, "sites": [["Cs", "1a", 0, 0, 0], ["Br", "1b", 0.5, 0.5, 0.5]]}}, "measured": ["Measured at an unlisted temperature: a = 4.286 Å (Wyckoff, Crystal Structures, volume 1, 1963; COD 9008788). That cell is probably in the old kX units, and so may be 0.2% too short. The relaxed volume is 0.5% smaller."], "notes_on_the_results": {"notes": ["Relaxed CsBr: space group Pm-3m, 2 atoms in the primitive cell, 39.18 Å³ per atom, 4.51 g/cm³", "Neighbours: Cs has 8 Br at 3.71 Å [CsBr₈ cube]. Br has 8 Cs at 3.71 Å.", "Formation energy: −1.929 eV per atom, from bcc Cs (space group Im-3m) and solid Br₂ (space group Cmce).", "Magnetism: no moments survive from a start with parallel spins.", "Band gap (optB88-vdW): 4.48 eV, direct, at Γ."]}, "run_times": {"this_calculation": ["The learned potential PET-MAD, first guess at the structure, which DFT may not use (2 atoms): 14 s on 4 vCPUs (Intel Xeon).", "VASP, optB88-vdW single point (2 atoms, 54 k-points, spin-polarised, light settings): 13 s on 16 vCPUs (AMD EPYC).", "The learned potential PET-OMat, finite-difference Hessian to precondition DFT's relaxation, 2 runs (2 atoms): 7 to 10 s each on 4 vCPUs (AMD EPYC).", "VASP, optB88-vdW relaxation, 2 runs (2 atoms): 22 s (256 k-points, 3 steps) and 36 s (54 k-points, 4 steps) on 16 vCPUs (AMD EPYC).", "VASP, optB88-vdW single point with band energies (2 atoms, 108 k-points, bands at 60 k-points): 24 s on 16 vCPUs (AMD EPYC).", "Together these used 27 vCPU-minutes."]}}